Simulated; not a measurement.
{"formula": "C9H5AsS2", "space_group": "P2_1/c", "property": "electric field gradients and quadrupole couplings", "method": {"name": "r²SCAN+rVV10", "program": "dft", "known_error": "In our tests on 74 crystals, 83 quadrupole couplings of various elements lay typically 10% from the measured ones, and within 25% four times in five, though small ones can be far off."}, "notes": ["The gradients are for atoms at rest. Vzz is the tensor's principal value of largest size. A coupling is the size of eQVzz/h, for the isotope's tabulated quadrupole moment Q (Stone, IAEA, INDC(NDS)-0833, 2021). A site's number counts its element's sites in the structure's order.", "Our tests had no ²H. Where water or a CH₃, NH₃ or NH₄ group turns, a measured coupling is an average, and can be far smaller."], "caution": "The crystal's structure or ground state is in some doubt; see the notes after the results.", "values": {"sites": {"C1": {"Vzz_1e21_V_per_m2": 2.76, "asymmetry": 0.03}, "C2": {"Vzz_1e21_V_per_m2": -2.07, "asymmetry": 0.09}, "C3": {"Vzz_1e21_V_per_m2": 2.11, "asymmetry": 0.56}, "C4": {"Vzz_1e21_V_per_m2": 2.14, "asymmetry": 0.54}, "C5": {"Vzz_1e21_V_per_m2": -2.15, "asymmetry": 0.14}, "C6": {"Vzz_1e21_V_per_m2": 1.98, "asymmetry": 0.31}, "C7": {"Vzz_1e21_V_per_m2": 2.05, "asymmetry": 0.3}, "C8": {"Vzz_1e21_V_per_m2": -2.47, "asymmetry": 0.02}, "C9": {"Vzz_1e21_V_per_m2": -2.52, "asymmetry": 0.06}, "H1": {"Vzz_1e21_V_per_m2": 2.82, "asymmetry": 0.08, "isotope": "2H", "quadrupole_coupling_size_MHz": 0.195, "highest_NQR_line_MHz": 0.15}, "H2": {"Vzz_1e21_V_per_m2": 2.86, "asymmetry": 0.07, "isotope": "2H", "quadrupole_coupling_size_MHz": 0.198, "highest_NQR_line_MHz": 0.152}, "H3": {"Vzz_1e21_V_per_m2": 2.87, "asymmetry": 0.07, "isotope": "2H", "quadrupole_coupling_size_MHz": 0.198, "highest_NQR_line_MHz": 0.152}, "H4": {"Vzz_1e21_V_per_m2": 2.94, "asymmetry": 0.08, "isotope": "2H", "quadrupole_coupling_size_MHz": 0.203, "highest_NQR_line_MHz": 0.156}, "H5": {"Vzz_1e21_V_per_m2": 2.94, "asymmetry": 0.08, "isotope": "2H", "quadrupole_coupling_size_MHz": 0.203, "highest_NQR_line_MHz": 0.156}, "As": {"Vzz_1e21_V_per_m2": -18.0, "asymmetry": 0.46, "Vzz_axis": "at 47° to its shortest bond (to C)", "isotope": "75As", "quadrupole_coupling_size_MHz": 135, "highest_NQR_line_MHz": 70.0}, "S1": {"Vzz_1e21_V_per_m2": 17.7, "asymmetry": 0.67, "isotope": "33S", "quadrupole_coupling_size_MHz": 29.7, "highest_NQR_line_MHz": 15.9}, "S2": {"Vzz_1e21_V_per_m2": 17.6, "asymmetry": 0.67, "isotope": "33S", "quadrupole_coupling_size_MHz": 29.6, "highest_NQR_line_MHz": 15.9}}}, "structure": {"cell": {"a": 10.377, "b": 6.127, "c": 15.244, "beta": 118.55}, "sites": [["C", "4e", 0.0232, 0.1495, 0.1856], ["C", "4e", 0.087, 0.1532, 0.9368], ["C", "4e", 0.0959, 0.5497, 0.3945], ["C", "4e", 0.1651, 0.0644, 0.2314], ["C", "4e", 0.2029, 0.6365, 0.7028], ["C", "4e", 0.2417, 0.6391, 0.4446], ["C", "4e", 0.2907, 0.1677, 0.3112], ["C", "4e", 0.3377, 0.5113, 0.5202], ["C", "4e", 0.4162, 0.0523, 0.341], ["H", "4e", 0.0045, 0.1966, 0.713], ["H", "4e", 0.2702, 0.7066, 0.9235], ["H", "4e", 0.2848, 0.177, 0.8431], ["H", "4e", 0.4531, 0.5379, 0.5699], ["H", "4e", 0.4744, 0.5921, 0.1015], ["As", "4e", 0.0793, 0.6737, 0.1029], ["S", "4e", 0.2567, 0.2217, 0.035], ["S", "4e", 0.3887, 0.6861, 0.7738]], "relaxed_in": "r²SCAN+rVV10", "starting_structure": "a measured one from the Crystallography Open Database"}, "ground_state": {"method": "r²SCAN+rVV10", "program": "dft", "energy_above_hull_meV_per_atom": 274, "magnetic_order": "none"}, "notes_on_the_results": {"notes": ["By Löwdin's projections, As's p orbital along the axis of Vzz holds 1.16 electrons, and the two across it 0.91 each on average. These counts move charge from anions to cations, so they compare only between sites with like neighbours, and to about 0.03 electron. In our tests such counts followed large changes of a gradient, but not always those of about 10%.", "The remaining notes are on the crystal's structure and ground state.", "In our tests on crystals of molecules, so narrow a gap in r²SCAN+rVV10 was typically 25 to 40% narrower than HSE06's, which may itself be too narrow."]}, "run_times": {"this_property": ["r²SCAN+rVV10 single point with electric field gradients (68 atoms, 50 k-points): 34 s on 16 vCPUs (Intel Xeon).", "r²SCAN+rVV10 single point (68 atoms, 50 k-points): 55 s on 16 vCPUs (Intel Xeon).", "Together these used 24 vCPU-minutes."]}}